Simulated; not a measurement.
{"formula": "ScNi4Sb", "space_group": "F-43m", "property": "electric field gradients and quadrupole couplings", "method": {"name": "r²SCAN", "program": "our DFT code", "known_error": "In our tests on 74 crystals, none a known magnet or with a U, 83 quadrupole couplings lay typically 10% from the measured ones, but small ones can be far off, and in four salts with nearly degenerate d orbitals Fe's Mössbauer splittings were mostly 1.6 to 3 times too large."}, "notes": ["The gradients are for atoms at rest. Vzz is the tensor's principal value of largest size. A coupling is the size of eQVzz/h, for the isotope's tabulated quadrupole moment Q (Stone, IAEA, INDC(NDS)-0833, 2021).", "Spin–orbit coupling is left out, which can move the gradients at and beside Sb. In our tests it moved some heavy elements' by next to nothing, and Bi's in Bi₂Se₃ by over half.", "The gradient at Ni is less sure than the known error says. In our repeats of gradients over 0.3 × 10²¹ V/m² that passed our other checks, our DFT code's and VASP's sizes differed by over a quarter at 17 of 48 sites of Ni and 12 of 44 of Ir, against 4% of all others."], "caution": "Some of these results are doubtful; see the notes after them.", "structure": {"cell": {"a": 6.848}, "sites": [["Sc", "4a", 0, 0, 0], ["Ni", "16e", 0.6254, 0.6254, 0.6254], ["Sb", "4c", 0.25, 0.25, 0.25]], "relaxed_in": "r²SCAN", "starting_structure": "a calculated one from the Alexandria database"}, "values": {"sites": {"Sc": {"Vzz_1e21_V_per_m2": 0.02}, "Ni": {"Vzz_1e21_V_per_m2": -6.46, "asymmetry": 0.05, "Vzz_axis": "along ⟨111⟩", "isotope": "61Ni", "quadrupole_coupling_size_MHz": 25.3, "highest_NQR_line_MHz": 12.7}, "Sb": {"Vzz_1e21_V_per_m2": 0.77, "asymmetry": 0.0, "isotope": "121Sb", "quadrupole_coupling_size_MHz": 10.1, "highest_NQR_line_MHz": 3.04}}}, "ground_state": {"method": "r²SCAN", "program": "our DFT code", "energy_above_hull_meV_per_atom": 152, "magnetic_order": "antiferromagnetic", "kind_of_order_is_decided_in_this_method": false}, "notes_on_the_results": {"notes": ["Among the atoms of Ni, Vzz lies along 4 different directions.", "By Löwdin's projections, Ni's d orbitals hold 8.88 electrons, and dxy + dx²−y² − (dxz + dyz)/2 − dz² is +0.04, with z along the axis of Vzz. These counts move charge from anions to cations, so they compare only between sites with like neighbours, and to about 0.03 electron. A positive imbalance makes Vzz more positive, but uneven p orbitals, which aren't counted, often outweigh it.", "At Sc and Sb, a coarser mesh of k-points may change the gradient by up to a quarter, or by 0.04 × 10²¹ V/m² where it is small.", "At Sc the asymmetry comes out as 0.00, and 45Sc's coupling and highest NQR line as 0.129 and 0.028 MHz. Only Vzz is given as a value, and it shows only that the gradient is near zero, since in a metal so small a one may be mostly the k-mesh's noise.", "The gradients are those of the magnetic state, whose order, uneven filling of the orbitals or slight distortion can give a site a gradient or an asymmetry that the structure's symmetry forbids. Where it makes a site's atoms differ, the largest is given. Vzz runs from −6.46 to −6.09 at Ni. An NQR line leaves out the hyperfine field of that order, which would split it.", "The remaining notes are on the crystal's structure and ground state.", "The magnetic order is undecided, since the lowest states are too close to rank with confidence. DFT often gives a metal weak moments that the real one lacks, so this one's may not be real.", "In its magnetic order, a distortion strains the crystal by up to 0.3%, which is averaged out in the structure that is given."]}, "run_times": {"this_property": ["Our DFT code, r²SCAN single point with electric field gradients, 2 runs (12 atoms, spin-polarised): 46 s (500 k-points) and 98 s (1,323 k-points) on 16 vCPUs (AMD EPYC).", "Our DFT code, r²SCAN single point (12 atoms, 500 k-points, spin-polarised): 60 s on 16 vCPUs (AMD EPYC).", "Together these used 54 vCPU-minutes."]}}